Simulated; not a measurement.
{"formula": "SrCaSi", "space_group": "Pnma", "property": "point defect", "of": {"defect": "Sr vacancy"}, "method": {"name": "r²SCAN supercell at one k-point, searched from several starting structures in PBEsol, corrected for its size, and set against HSE06's band edges", "program": "VASP 6.6.1, with our DFT code for the band edges and the permittivity, and pydefect 0.10.1 for the correction", "known_error": "This sort of defect wasn't checked systematically, but donors' levels deeper than 0.1 eV were 0.4 eV from measured ones on average, and anion vacancies' 0.6 eV; formation energies were 0.5 eV off for Schottky and Frenkel pairs, nearly all in halides, and a like calculation of neutral oxygen vacancies was 0.8 eV off."}, "notes": ["Charges from +2 to −2 were calculated, in a supercell of 48 atoms whose images lie 12.2 Å apart. There, at one mean-value k-point, away from Γ, VASP relaxed 16 defect structures with PBEsol, and then, with r²SCAN, the best at each charge that the defect held. A relaxation stops, often at its first step in the second functional, once it is predicted to gain under 4 meV more in the first or 8 meV in the second, and that gain is counted. One that runs out of steps may have up to 50 meV left. The size correction (after Kumagai and Oba) uses a static permittivity of 23 to 26 by axis."], "caution": "Some of these results are doubtful; see the notes after them.", "values": {"host_band_gap_eV": 0.86, "stable_charges": [2, -2], "further_charges_may_be_stable": true, "transition_levels": [{"charges": "+2/-2", "above_valence_band_eV": 0.07, "below_conduction_band_eV": 0.78}], "formation_energy_with_fermi_level_at_valence_band_top_eV": {"+2": 2.57, "+1": 2.82, "-2": 2.85}, "formation_energy_with_fermi_level_in_mid_gap_eV": 2.0, "growth_for_these_energies": {"favours_the_defect": "most", "chemical_potentials_from_elements_at_0_K_eV": {"Sr": -0.42}, "in_equilibrium_with": ["solid CaSi from the Materials Project"]}, "opposite_growth": {"chemical_potentials_from_elements_at_0_K_eV": {"Sr": 0.0}, "in_equilibrium_with": ["elemental Sr"], "adds_to_formation_energy_eV": 0.42}, "capture_of_a_carrier": {"charge_before": 2, "captures": "electron", "zero_phonon_line_eV": 0.6, "relaxation_energy_eV": 0.68, "mean_phonon_energy_meV": null, "huang_rhys_factor": null, "classical_barrier_to_nonradiative_capture_eV": null, "emission_peak_if_radiative_eV": null, "emission_width_at_300_K_eV": null}}, "structure": {"cell": {"a": 8.098, "b": 4.933, "c": 9.097}, "sites": [["Sr", "4c", 0.0222, 0.25, 0.1794], ["Ca", "4c", 0.1475, 0.25, 0.5744], ["Si", "4c", 0.2681, 0.25, 0.895]], "relaxed_in": "r²SCAN", "starting_structure": "a measured one from the Crystallography Open Database"}, "ground_state": {"method": "r²SCAN", "program": "our DFT code", "energy_above_hull_meV_per_atom": 0, "magnetic_order": "none"}, "notes_on_the_results": {"notes": ["Aligned by the mean electrostatic potential, HSE06's valence-band top lies 0.15 eV below r²SCAN's, and its conduction-band bottom 0.01 eV above r²SCAN's, whose gap is 0.69 eV with the supercell's settings. Unless it is said below, a deep level stays put while those edges move, so its depth changes by that edge's shift.", "The level (+2/−2) takes more than one electron at once (negative U), and there the charge +1 lies 0.18 eV higher, 0 lies 0.07 eV higher by a hydrogen-like estimate and −1 lies 0.01 eV higher by a hydrogen-like estimate.", "At a charge of −2, its 5 nearest Si (at first 3.26 to 3.58 Å away) move about 0.2 Å outwards, and its 6 nearest Ca (at first 3.60 to 3.81 Å away) move by 0.1 to 0.3 Å inwards. At a charge of +2, one Si atom nearby moves 4.2 Å, into the empty site, and then has 3 Si at 2.60 to 2.75 Å and 1 Ca at 3.13 Å.", "At a charge of 0 it or the atoms near it can rearrange, but the best such structure that was found misses being stable by 0.59 eV where it comes nearest: one Si atom nearby moves 3.6 Å, into the empty site, and then has 2 Si at 2.54 to 2.65 Å and 3 Ca at 2.94 to 3.10 Å.", "At a charge of +2 the defect can capture an electron from the conduction-band bottom, which frees 0.60 eV. The atoms then rearrange, by 33.2 amu^½ Å in mass-weighted distance, and give 0.68 eV to phonons, which is more than that, so it gives off no light. Of that relaxation, 0.05 eV is the correction for the cell's size, mostly for the ions' polarisation beyond it. The motion and its forces are only those within the cell. An atom moves by 1.5 Å or more, so that distance is too long if a like site lies nearer. By the forces that set off that motion, the phonons' mean energy is 6 meV, and so the Huang–Rhys factor is 118. The two states' parabolas cross 0.00 eV up, which is the classical barrier to capture without light. Any error in HSE06's gap passes into these energies. This capture is at the level (+2/+1), 0.25 eV above the valence-band top and 0.60 eV below the conduction-band bottom. That isn't among the levels above, since the state at a charge of +1 misses being stable by 0.18 eV where it comes nearest. In that state, with one unpaired electron, one Si atom nearby moves 3.6 Å, into the empty site, and then has 2 Si at 2.53 to 2.62 Å and 2 Ca at 2.94 to 2.97 Å. One pair of parabolas doesn't describe so long a move, so the phonons' energy, the Huang–Rhys factor and the barrier can't be trusted. In our tests in GaN, this method's emission peaks were 0.15 to 0.9 eV too low.", "At a charge of 0 or above, the vacancy's holes can bond the anions around it in many ways. So further starting structures brought those anions together, or moved one towards the empty site. The most promising new structures, if any, were also relaxed in r²SCAN, and count where it finds them clearly lower. A still lower one isn't ruled out. That near the valence-band top, and at so high a charge, (+2/−2) may not lie in the gap at all, given the error of the correction for the cell's size.", "With the Fermi level at the valence-band top, Ca on Sr's site and a distant vacancy of Ca together cost 0.9 eV less, so there this vacancy may turn into such a pair.", "At a charge of +2 it has in effect become Si on Sr's site beside a vacancy of Si. No barrier to that change was calculated, so a plain vacancy may persist, with other levels. Only the nearest neighbours are listed, so longer bonds may be left out.", "The remaining notes are on the crystal's structure and ground state.", "At its size, the gap in r²SCAN is typically 20 to 40% too narrow, by our tests, and can be under half the real one."]}, "run_times": {"this_property": ["Our DFT code, r²SCAN single point (12 atoms, 45 k-points): 8 s on 4 vCPUs (AMD EPYC).", "Our DFT code, HSE06 single point with band energies (12 atoms, 54 k-points, bands at 3 k-points): 2.5 min on 16 vCPUs (AMD EPYC).", "Our DFT code, r²SCAN single point with band energies (12 atoms, 54 k-points, bands at 4 k-points): 9 s on 4 vCPUs (AMD EPYC).", "Our DFT code, r²SCAN DFPT Γ-point phonons, permittivity and Born charges with their ground state (12 atoms, 108 k-points, 500-point k-mesh for the density and further k-points of its own for the field's response): 2.3 min on 16 vCPUs (AMD EPYC).", "pydefect, finite-size charge corrections, 16 runs: 2 to 3 s each on 4 vCPUs (AMD EPYC), summing to 40 s.", "Its runs, timed or not, include those on the perfect crystal, and any on an element, but not those behind its hull of competing phases."]}}